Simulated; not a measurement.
{"material": "amorphous HfO₂", "defect": "Cr in place of Hf", "method": "These results are calculated by density functional theory, in the hybrid HSE06 unless a key names another functional. The film is modelled by 6 periodic cells, with no surface, which were chosen from 12 for a low energy and a wide gap. First the learned potential PET-MAD-S 1.6 quenched them from the melt at about 70 K/ps, with springs to keep hot anions from pairing. r²SCAN then aged each by keeping whichever of over 100 local disturbances lowered it, and r²SCAN+rVV10 relaxed it to zero stress. Plain r²SCAN then relaxed its atoms once more. Each site is a random Hf atom of a cell. The film only relaxes about the defect, and isn't melted or annealed with it, so an impurity that was there during growth may be bonded otherwise. Our plane-wave PAW DFT code relaxed each charge at fixed volume and spin, first in r²SCAN (500 eV) from distorted starts and from the neighbouring charges' structures, and then in HSE06 (450 eV) from the best of those, and at some sites also from the bond that two holes make in the cell with nothing added, at Γ. Spin–orbit coupling and zero-point motion are left out. Charged cells have Kumagai and Oba's correction, and vertical levels that of Gake et al., both in our own code, with the film's dielectric constants from perturbation theory in r²SCAN, at Γ in one to three of its cells. A carrier that is trapped away from the defect gets a point charge of its own, even in a neutral cell. Where such a neutral has one pair and no spin, the defect's point charge is shifted by the dipole of the ions' moves. With a distant carrier the correction is rough, and can be off by more than the error stated below.", "known_error": "In our tests, mostly on vacancies, H and main-group guests in oxides and nitrides, a site's thermodynamic level in HSE06 moved by 0.05 eV in VASP at the same structures (root mean square), by 0.2 in a cell four times as large, and by 0.2 with 60% more starts, which moved a mean of six sites by 0.1. Most hardly moved, and a few by 1 eV or more. Those starts moved HSE06's vertical levels by 0.4 eV, and formation energies in both HSE06 and r²SCAN by 0.2, apart from two sites in Si₃N₄. Where we compared them, HSE06's gaps of such cells lay from about 1.5 eV under measured ones (SiO₂ and AlN) to about 1 over (Nb₂O₅), so whether a level near an edge is in a real film's gap isn't settled.", "check_against_measurements": "In HSE06, eleven vertical levels in amorphous oxides were 0.9 eV from measured absorption, photoemission and detrapping energies (root mean square), which misses our bar of 0.6, though an absorption also has the attraction that these leave out. The error in a change was 1.2 eV, against 2.1 for predicting none. HSE06's thermodynamic levels in two silicate glasses failed against redox potentials in melts: under 80% of pairs were in order, and changes were worse than predicting none. A melt compensates each charge and these cells don't, and the errors follow the defect's charge, by about 1 eV for each unit.", "definitions": "A level is the Fermi level at which two relaxed charges are equal in energy, whatever barrier lies between them. A vertical level keeps the atoms of its first charge, and has no attraction between electron and hole. Each method's edges are its own highest filled and lowest empty levels of the same cell with nothing added. They can be tail states, and they and the film's own traps can lie on the miscoordinated atoms that a fast quench leaves. U is the level at which a charge gains an electron less that at which it loses one. It is given only at sites where every carrier is on or beside the defect, and the spin on the Cr changes in both steps with no bond between anions made or broken, so its mean needn't be the difference of the mean levels. A carrier counts as spread if under about half of it lies in a sphere of 15 atoms' volume. So small a cell can't hold a shallow, hydrogen-like state. A state with no unpaired electron is spin-restricted. Some vertical levels' final states were also tried with two unpaired electrons, of parallel or opposed spins, and the lowest that is on or beside the defect counts. Each method has its own state of each charge, which is the lowest that it found before any correction, except that one with a spread carrier has to be 0.7 eV lower to count, and one with a carrier trapped elsewhere 0.5 eV. Charges that weren't tried can be lower, as the film itself can trap further carriers. A bond is any contact within 0.45 Å of the covalent radii's sum that no third atom bridges at over 80°. But two cations, or two anions, that have two N or O neighbours in common count as bonded only if they share a filled orbital near the gap. Formation energies have the Fermi level at the method's own valence edge, and exchange atoms with bcc Cr and hcp Hf. They leave out what the glass itself gained, where undoing the defect shows a gain. If the Cr held all the change, its formal valence would be the charge plus 4. An atom's spin or share is that in its Voronoi cell. Where a state lists contacts between the film's cations, two that have an N or O neighbour in common appear only if they share a filled orbital near the gap. A real bond can be missing from that list.", "charges_tried": ["+2", "+1", "0", "−1", "−2"], "site": "6 of 6", "place_angstrom": [1.45, 6.5, 2.17], "bonds_of_the_Hf_that_was_there_in_r2scan": "O at 1.97, O at 2.03, O at 2.04, O at 2.06, O at 2.10, O at 2.42 Å", "the_host_cells_atoms_by_number_of_bonds_in_r2scan": {"Hf": {"5": 1, "6": 12, "7": 19, "8": 4}, "O": {"2": 3, "3": 42, "4": 25, "5": 2}}, "structure_before_relaxing_made_from_the_r2scan_host": {"lattice_angstrom": [[11.318, 0.218, -0.187], [0.216, 10.967, -0.018], [-0.187, -0.018, 10.689]], "positions_angstrom": {"Hf1": [10.1, 7.27, 6.88], "Hf2": [10.08, 7.34, -0.16], "Hf3": [4.22, 4.71, 1.27], "Hf4": [3.18, 8.56, 7.41], "Hf5": [4.3, 5.72, 5.97], "Hf6": [0.74, 1.91, 9.26], "Hf7": [3.31, 7.65, 10.53], "Hf8": [9.92, 6.94, 3.65], "Hf9": [4.31, 1.42, 3.61], "Hf10": [8.03, 4.73, 6.18], "Hf11": [7.99, 10.23, 10.1], "Hf12": [1.18, 5.61, 9.34], "Hf13": [7.8, 1.91, 4.42], "Hf14": [5.63, 3.45, 8.88], "Hf15": [8.94, 9.8, 5.06], "Hf16": [10.22, 3.78, 3.94], "Hf17": [-0.33, 9.79, 8.67], "Hf18": [8.78, 4.35, 9.51], "Hf19": [6.71, 10.39, 2.45], "Hf20": [6.57, 7.14, 8.35], "Hf21": [2.04, 3.28, 3.38], "Hf22": [1.15, 5.49, 5.66], "Hf23": [7.9, 4.55, 2.11], "Hf24": [3.75, 8.6, 3.21], "Hf25": [6.62, 7.55, 4.53], "Hf26": [10.22, 2.08, 1.03], "Hf27": [1.9, 0.21, 1.03], "Hf28": [3.78, 1.9, 6.77], "Hf29": [4.54, -0.04, 9.56], "Hf30": [0.54, 1.5, 5.99], "Hf31": [6.94, 7.34, 1.05], "Hf32": [6.18, 10.42, 6.59], "Hf33": [1.08, 9.06, 5.13], "Hf34": [10.05, 9.96, 1.89], "Hf35": [8.76, 1.84, 7.6], "O36": [9.69, 5.17, 2.56], "O37": [3.11, 9.21, 5.15], "O38": [9.78, 5.43, 5.28], "O39": [1.72, 8.12, 3.36], "O40": [7.88, 0.41, 6.14], "O41": [3.01, 9.28, 1.21], "O42": [3.91, 9.16, 9.28], "O43": [-0.02, 0.03, 1.91], "O44": [1.46, 3.71, 9.03], "O45": [4.67, 6.93, 7.61], "O46": [5.22, 1.12, 5.49], "O47": [6.82, 5.11, 8.75], "O48": [8.09, 9.11, 1.48], "O49": [5.84, 8.35, 2.53], "O50": [0.67, 3.43, 5.29], "O51": [7.43, 2.56, 8.99], "O52": [6.85, 9.63, 4.55], "O53": [2.89, 4.73, 4.82], "O54": [10.83, 1.2, 7.48], "O55": [6.56, 8.44, 6.69], "O56": [8.64, 3.49, 0.59], "O57": [6.64, 10.46, 8.54], "O58": [4.18, 3.32, 2.84], "O59": [8.41, 6.46, 7.53], "O60": [6.31, 1.42, 3.07], "O61": [10.65, 7.96, 8.67], "O62": [4.65, 7.15, 4.48], "O63": [10.56, 7.67, 1.81], "O64": [8.84, 0.55, 0.82], "O65": [4.28, 10.51, 7.26], "O66": [7.81, 4.04, 4.18], "O67": [8.43, 6.07, 0.42], "O68": [6.09, 5.48, 1.71], "O69": [6.28, 10.68, 0.41], "O70": [13.85, 1.58, 2.38], "O71": [8.97, 2.56, 2.78], "O72": [8.68, 7.77, 5.19], "O73": [9.27, 3.87, 7.57], "O74": [4.69, 10.48, 3.01], "O75": [0.48, 5.53, 3.71], "O76": [0.31, 5.68, 7.47], "O77": [3.1, 5.57, 10.33], "O78": [8.67, 10.98, 3.39], "O79": [-0.68, 5.29, -0.74], "O80": [1.95, 1.55, 7.47], "O81": [4.43, 3.86, 7.11], "O82": [10.03, 2.55, 9.59], "O83": [2.17, 4.61, 1.87], "O84": [4.95, 3.51, 10.67], "O85": [4.87, 1.65, 8.45], "O86": [10.4, 9.15, 3.78], "O87": [9.76, 2.22, 5.3], "O88": [2.78, 1.97, 4.98], "O89": [3.51, 6.84, 1.9], "O90": [2.57, 6.8, 6.28], "O91": [0.65, 10.94, 4.84], "O92": [10.21, 9.42, -0.15], "O93": [1.0, 6.91, 0.3], "O94": [5.38, 7.29, 10.3], "O95": [8.98, 0.03, 8.69], "O96": [7.32, 2.83, 6.29], "O97": [11.37, 7.46, 5.24], "O98": [12.01, 2.19, 11.05], "O99": [2.2, 7.41, 8.86], "O100": [10.13, 9.39, 6.61], "O101": [0.15, 2.76, 2.81], "O102": [7.8, 8.15, 9.74], "O103": [3.03, 0.9, 10.38], "O104": [7.86, 6.76, 3.06], "O105": [1.33, 9.34, 7.2], "O106": [0.72, -0.22, 9.83], "O107": [6.39, 5.84, 5.77], "Cr108": [1.45, 6.5, 2.17]}}, "gap_in_hse06_ev": 5.61, "gap_in_r2scan_ev": 4.49, "levels": [{"charges": "+2/+1", "above_valence_edge_in_hse06_ev": 1.52, "below_conduction_edge_in_hse06_ev": 4.09, "above_valence_edge_in_r2scan_ev": 0.13, "notes_on_hse06": ["Here a carrier lies mainly on the film's atoms beyond the defect's first neighbours at charge +2, in a trap that the film has anyway or that the defect made."]}, {"charges": "+1/0", "above_valence_edge_in_hse06_ev": 1.41, "below_conduction_edge_in_hse06_ev": 4.2, "above_valence_edge_in_r2scan_ev": 1.08}, {"charges": "0/−1", "above_valence_edge_in_hse06_ev": 2.08, "below_conduction_edge_in_hse06_ev": 3.53, "above_valence_edge_in_r2scan_ev": 1.66}, {"charges": "−1/−2", "above_valence_edge_in_hse06_ev": 3.75, "below_conduction_edge_in_hse06_ev": 1.86, "above_valence_edge_in_r2scan_ev": 3.2}, {"charges": "+2/0", "above_valence_edge_in_hse06_ev": 1.46, "below_conduction_edge_in_hse06_ev": 4.15, "above_valence_edge_in_r2scan_ev": 0.61, "notes_on_hse06": ["Here a carrier lies mainly on the film's atoms beyond the defect's first neighbours at charge +2, in a trap that the film has anyway or that the defect made."]}], "vertical_levels": [{"from_charge": "+1", "to_charge": "0", "above_valence_edge_in_hse06_ev": 2.75, "below_conduction_edge_in_hse06_ev": 2.86}, {"from_charge": "0", "to_charge": "+1", "above_valence_edge_in_hse06_ev": 0.18, "below_conduction_edge_in_hse06_ev": 5.43}, {"from_charge": "0", "to_charge": "−1", "above_valence_edge_in_hse06_ev": 3.63, "below_conduction_edge_in_hse06_ev": 1.98}, {"from_charge": "−1", "to_charge": "0", "above_valence_edge_in_hse06_ev": 0.78, "below_conduction_edge_in_hse06_ev": 4.83}, {"from_charge": "−1", "to_charge": "−2", "above_valence_edge_in_hse06_ev": 5.06, "below_conduction_edge_in_hse06_ev": 0.55}, {"from_charge": "−2", "to_charge": "−1", "above_valence_edge_in_hse06_ev": 2.36, "below_conduction_edge_in_hse06_ev": 3.25}], "u_by_charge_in_hse06_ev": {"0": 0.67, "−1": 1.67}, "states_in_hse06": [{"charge": "+2", "unpaired_electrons": 2, "carriers": "some trapped elsewhere in the film", "lowest_of_the_charges_tried_at_fermi_levels": "below 1.46 eV", "formation_energy_in_r2scan_ev": 3.76, "correction_included_in_hse06_ev": -0.04, "bonds_of_the_added_Cr": "O at 1.75, O at 1.81, O at 1.82, O at 1.92, O at 2.06 Å", "new_bonds_between_anions": ["O82–O98 at 1.47 Å"], "atoms_with_most_spin": [{"atom": "Cr108", "spin": 1.95}], "trapped_pairs": [{"what": "two holes, in a new bond", "mainly_on": [{"atom": "O82", "from_the_added_atom_angstrom": 5.4, "bonds": "O at 1.47, Hf at 2.18, Hf at 2.19, Hf at 2.68 Å"}, {"atom": "O98", "from_the_added_atom_angstrom": 4.5, "bonds": "O at 1.47, Hf at 2.13, Hf at 2.18, Hf at 2.79 Å"}]}], "other_minima": [{"uncorrected_energy_over_this_in_hse06_ev": 0.61, "unpaired_electrons": 2}, {"uncorrected_energy_over_this_in_hse06_ev": 1.28, "unpaired_electrons": 0, "carriers": "on or beside the defect"}, {"uncorrected_energy_over_this_in_hse06_ev": 1.33, "unpaired_electrons": 2, "carriers": "on or beside the defect"}], "unpaired_electrons_tried_in_either_method": [0, 2], "starts": {"HSE06": 4, "r²SCAN": 18}, "largest_force_ev_per_angstrom": 0.012, "relaxed_positions_of_atoms_that_moved_over_0.15_angstrom": {"Hf2": [9.95, 7.41, -0.22], "Hf4": [3.1, 8.49, 7.55], "Hf5": [4.37, 5.8, 6.08], "Hf6": [1.15, 1.77, 9.12], "Hf9": [4.19, 1.38, 3.54], "Hf12": [1.2, 5.51, 9.45], "Hf14": [5.75, 3.32, 8.92], "Hf26": [10.1, 2.05, 1.21], "Hf27": [1.86, 0.05, 1.01], "Hf28": [3.73, 2.43, 6.54], "Hf29": [4.44, -0.03, 9.4], "Hf35": [8.79, 1.81, 7.46], "O37": [3.06, 9.27, 4.94], "O39": [1.76, 7.77, 3.34], "O42": [3.63, 9.22, 9.45], "O44": [1.58, 3.67, 8.92], "O46": [5.03, 1.23, 5.5], "O51": [7.6, 2.52, 9.0], "O53": [3.0, 4.37, 5.38], "O55": [6.71, 8.5, 6.73], "O57": [6.58, 10.62, 8.5], "O59": [8.53, 6.39, 7.64], "O63": [10.33, 7.77, 1.72], "O65": [4.32, 10.17, 7.32], "O70": [13.8, 1.66, 2.12], "O75": [0.77, 5.33, 3.73], "O80": [2.09, 1.55, 7.3], "O81": [4.71, 4.09, 7.26], "O82": [10.56, 2.51, 9.88], "O84": [5.03, 3.36, 10.7], "O85": [4.68, 1.71, 8.24], "O88": [2.61, 1.84, 4.82], "O91": [0.55, 10.83, 4.82], "O93": [1.32, 6.86, 0.6], "O98": [11.66, 2.62, 10.85], "O99": [2.16, 7.28, 8.93], "O101": [0.11, 2.62, 2.91], "O103": [2.81, 0.97, 10.2], "O107": [6.49, 5.94, 5.93], "Cr108": [1.74, 6.35, 2.22]}}, {"charge": "+1", "unpaired_electrons": 1, "carriers": "on or beside the defect", "formation_energy_in_r2scan_ev": 3.89, "correction_included_in_hse06_ev": -0.12, "bonds_of_the_added_Cr": "O at 1.61, O at 1.79, O at 1.80, O at 1.85, O at 1.86 Å", "atoms_with_most_spin": [{"atom": "Cr108", "spin": 1.08}, {"atom": "O93", "spin": -0.1, "from_the_added_atom_angstrom": 1.6, "bonds": "Cr at 1.61, Hf at 2.46, Hf at 2.60, Hf at 2.85 Å"}], "other_minima": [{"uncorrected_energy_over_this_in_hse06_ev": 0.36, "unpaired_electrons": 1, "carriers": "some trapped elsewhere in the film"}, {"uncorrected_energy_over_this_in_hse06_ev": 1.21, "unpaired_electrons": 1, "carriers": "some trapped elsewhere in the film"}], "unpaired_electrons_tried_in_either_method": [1], "starts": {"HSE06": 3, "r²SCAN": 9}, "largest_force_ev_per_angstrom": 0.037, "relaxed_positions_of_atoms_that_moved_over_0.15_angstrom": {"Hf2": [9.83, 7.41, -0.25], "Hf4": [3.1, 8.49, 7.62], "Hf7": [3.31, 7.59, 10.67], "Hf28": [3.73, 2.18, 6.72], "O37": [3.0, 9.46, 4.84], "O39": [1.79, 7.8, 3.37], "O42": [3.8, 9.14, 9.46], "O46": [5.05, 1.11, 5.57], "O48": [7.99, 9.17, 1.38], "O63": [10.23, 7.79, 1.68], "O65": [4.29, 10.18, 7.31], "O75": [0.64, 5.61, 3.57], "O81": [4.49, 4.0, 7.17], "O83": [2.25, 4.67, 1.98], "O85": [4.77, 1.65, 8.34], "O89": [3.56, 6.73, 2.02], "O91": [0.5, 10.92, 4.92], "O93": [1.18, 6.8, 0.85], "O99": [2.1, 7.39, 9.07], "Cr108": [1.76, 6.37, 2.29]}}, {"charge": "0", "unpaired_electrons": 2, "carriers": "on or beside the defect", "lowest_of_the_charges_tried_at_fermi_levels": "above 1.46 eV and below 2.08 eV", "formation_energy_in_r2scan_ev": 4.97, "bonds_of_the_added_Cr": "O at 1.75, O at 1.80, O at 1.80, O at 1.95, O at 2.03 Å", "atoms_with_most_spin": [{"atom": "Cr108", "spin": 1.94}], "unpaired_electrons_tried_in_either_method": [0, 2], "starts": {"HSE06": 1, "r²SCAN": 11}, "largest_force_ev_per_angstrom": 0.025, "relaxed_positions_of_atoms_that_moved_over_0.15_angstrom": {"Hf2": [9.9, 7.39, -0.21], "Hf4": [3.11, 8.5, 7.58], "Hf7": [3.22, 7.59, 10.65], "Hf28": [3.72, 2.17, 6.73], "O37": [3.03, 9.4, 4.86], "O39": [1.78, 7.79, 3.38], "O42": [3.74, 9.16, 9.45], "O46": [5.05, 1.11, 5.58], "O63": [10.3, 7.78, 1.72], "O65": [4.3, 10.2, 7.32], "O81": [4.48, 3.99, 7.18], "O93": [1.27, 6.87, 0.63], "Cr108": [1.71, 6.38, 2.26]}}, {"charge": "−1", "unpaired_electrons": 3, "carriers": "on or beside the defect", "lowest_of_the_charges_tried_at_fermi_levels": "above 2.08 eV and below 3.75 eV", "formation_energy_in_r2scan_ev": 6.64, "correction_included_in_hse06_ev": 0.26, "bonds_of_the_added_Cr": "O at 1.93, O at 1.94, O at 1.94, O at 1.95, O at 1.96 Å", "atoms_with_most_spin": [{"atom": "Cr108", "spin": 2.78}], "unpaired_electrons_tried_in_either_method": [1, 3], "starts": {"HSE06": 1, "r²SCAN": 12}, "largest_force_ev_per_angstrom": 0.034, "relaxed_positions_of_atoms_that_moved_over_0.15_angstrom": {"Hf2": [10.32, 7.31, -0.03], "Hf5": [4.34, 5.82, 6.08], "Hf12": [1.24, 5.52, 9.46], "Hf23": [7.98, 4.67, 2.09], "Hf28": [3.65, 2.45, 6.65], "Hf29": [4.39, 0.02, 9.45], "O42": [3.67, 9.21, 9.43], "O45": [4.68, 7.09, 7.63], "O46": [4.99, 1.27, 5.61], "O47": [6.82, 5.12, 8.9], "O48": [7.97, 9.22, 1.43], "O53": [2.97, 4.38, 5.43], "O55": [6.68, 8.55, 6.75], "O57": [6.56, 10.74, 8.53], "O58": [4.13, 3.38, 3.01], "O63": [10.39, 7.85, 1.88], "O65": [4.29, 10.25, 7.35], "O67": [8.53, 6.22, 0.41], "O69": [6.14, 10.77, 0.38], "O75": [0.78, 5.38, 3.75], "O81": [4.66, 4.14, 7.32], "O84": [4.97, 3.39, 10.8], "O85": [4.61, 1.78, 8.33], "O88": [2.6, 1.87, 4.91], "O93": [1.11, 6.83, 0.53], "O100": [10.01, 9.33, 6.69], "O102": [7.5, 8.3, 9.69], "O103": [2.82, 0.94, 10.23], "Cr108": [1.69, 6.34, 2.3]}}, {"charge": "−2", "unpaired_electrons": 4, "carriers": "on or beside the defect", "lowest_of_the_charges_tried_at_fermi_levels": "above 3.75 eV", "formation_energy_in_r2scan_ev": 9.84, "correction_included_in_hse06_ev": 0.69, "bonds_of_the_added_Cr": "O at 1.97, O at 1.99, O at 2.02, O at 2.05, O at 2.26 Å", "atoms_with_most_spin": [{"atom": "Cr108", "spin": 3.61}], "unpaired_electrons_tried_in_either_method": [0, 2, 4], "starts": {"HSE06": 1, "r²SCAN": 12}, "largest_force_ev_per_angstrom": 0.022, "relaxed_positions_of_atoms_that_moved_over_0.15_angstrom": {"Hf2": [10.36, 7.31, -0.05], "Hf7": [3.2, 7.62, 10.66], "Hf28": [3.64, 2.44, 6.66], "Hf29": [4.39, 0.01, 9.46], "O42": [3.68, 9.2, 9.43], "O46": [5.0, 1.26, 5.63], "O48": [7.98, 9.22, 1.42], "O53": [2.97, 4.38, 5.4], "O55": [6.69, 8.56, 6.77], "O57": [6.56, 10.76, 8.53], "O58": [4.17, 3.36, 3.04], "O63": [10.34, 7.86, 1.86], "O65": [4.3, 10.26, 7.37], "O67": [8.5, 6.2, 0.37], "O69": [6.13, 10.77, 0.39], "O75": [0.57, 5.35, 3.82], "O81": [4.63, 4.14, 7.32], "O84": [4.96, 3.43, 10.81], "O85": [4.59, 1.79, 8.35], "O88": [2.61, 1.84, 4.93], "O102": [7.48, 8.32, 9.69], "O103": [2.83, 0.93, 10.25], "Cr108": [1.73, 6.31, 2.47]}}]}